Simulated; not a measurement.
{"formula": "MgMn2O4", "space_group": "Imma", "property": "magnetic ordering temperature, exchange couplings and magnons", "method": {"name": "r²SCAN+U (U = 1.7 eV on Mn) fit to collinear orders' energies, with a classical Monte Carlo", "program": "The DFT code and UppASD 6.0.2", "known_error": "On oxides and fluorides with a U it was mostly too low, and came within a quarter of the measured ordering temperature for 7 of 9 in our first test but only 1 of 11 in a second, where it gave 0.1 to 2 times the measured one, and it was far too high for a ferromagnetic iodide."}, "notes": ["The couplings are from the energies of collinear orders, with the relaxed crystal held. 24 runs were made, in cells of up to 28 atoms. The k-meshes have 64 to 125 points.", "The magnons are from linear spin-wave theory without anisotropy.", "The Curie–Weiss temperature is much rougher than an ordering temperature, and can have the wrong sign where couplings compete.", "A coupling's neighbours are the number of such pairs that an atom of its first site has, on average.", "With a U the couplings and magnons may still be too strong. Classical spins order too low, which can hide that in the temperature.", "An element's sites are numbered as they come in the structure.", "The remaining notes are on the crystal's structure and ground state.", "In our tests on oxides, the gap in r²SCAN with a U missed measured ones by 0.5 eV on average, and was about as often too wide as too narrow.", "r²SCAN+U can choose the wrong magnetic order, or give one to a crystal that really has none."], "caution": "Some of these results are doubtful; see the notes after them.", "values": {"neel_temperature_K": 144, "mean_field_temperature_K": 208, "curie_weiss_temperature_K": 36, "model_keeps_the_order": true, "magnon_bandwidth_meV": 58, "fastest_magnon_speed_km_per_s": 5.6, "slowest_magnon_speed_km_per_s": 2.9, "mean_spins_with_what_they_induce_μB": {"Mn1": 3.0, "Mn2": 5.0}, "chief_couplings": [{"pair": "Mn1–Mn1", "distance_Å": 2.95, "neighbours": 2, "spins": "parallel", "J_meV": 8.2}, {"pair": "Mn1–Mn1", "distance_Å": 5.96, "neighbours": 2, "spins": "parallel", "J_meV": 1.6}, {"pair": "Mn1–Mn1", "distance_Å": 5.96, "neighbours": 4, "spins": "opposed", "J_meV": -0.41}, {"pair": "Mn1–Mn2", "distance_Å": 3.41, "neighbours": 2, "spins": "opposed", "J_meV": -7.5}, {"pair": "Mn1–Mn2", "distance_Å": 3.52, "neighbours": 4, "spins": "parallel", "J_meV": 7.5}, {"pair": "Mn1–Mn2", "distance_Å": 5.45, "neighbours": 4, "spins": "parallel", "J_meV": 0.46}, {"pair": "Mn2–Mn2", "distance_Å": 3.54, "neighbours": 2, "spins": "opposed", "J_meV": -1.4}, {"pair": "Mn2–Mn2", "distance_Å": 3.75, "neighbours": 2, "spins": "parallel", "J_meV": -4.8}, {"pair": "Mn2–Mn2", "distance_Å": 5.89, "neighbours": 2, "spins": "parallel", "J_meV": -1.9}, {"pair": "Mn2–Mn2", "distance_Å": 5.96, "neighbours": 8, "spins": "opposed", "J_meV": 0.28}]}, "measured": ["Measured on MgMn2O4 (spinel): Curie-Weiss temperature -450 K.", "Measured on MgMn2O4 (I41/amd): Curie-Weiss temperature -450 K.", "Measured on MgMn2O4 (spinel): Néel temperature 49 K."], "structure": {"cell": {"a": 5.894, "b": 5.953, "c": 8.483}, "sites": [["Mg", "4a", 0, 0, 0], ["Mn", "4c", 0.25, 0.25, 0.25], ["Mn", "4e", 0, 0.25, 0.613], ["O", "8h", 0, 0.0331, 0.247], ["O", "8i", 0.2324, 0.25, 0.0286]], "relaxed_in": "r²SCAN+U (U = 1.7 eV on Mn)", "starting_structure": "a calculated one from the Alexandria database"}, "ground_state": {"method": "r²SCAN+U", "program": "dft", "energy_above_hull_meV_per_atom": 28, "magnetic_order": "antiferromagnetic"}, "notes_on_the_results": {"notes": ["They are fitted to E = −Σ J e·e over pairs of unit vectors, so a positive J favours parallel spins. There are 16 couplings, out to 6.0 Å, which take in those of longer bonds. Of the couplings, 6 are too small to tell from none, and taken as none. The fit misses the energies by 0.50 meV per spin, where those energies span 47 meV per spin. With only 7 of the couplings it misses by 0.87, so the others may be standing in for something else, and the results are rough.", "All of one atom's couplings add up to: Mn1 +67.9, Mn2 +33.8 meV. In such a sum each counts as positive where it favours this order. In the model, parallel spins lie 16 meV per spin above this order, with the structure held.", "In the model this order is stable against every small turn, so no spiral, canting or other order lies lower.", "With the same couplings, quantum spins that all had one S would have mean-field and Curie–Weiss temperatures (S + 1)/S times as large as these classical ones. But the model's moments differ in size, and if the real spins do too, no such factor holds.", "The remaining notes are on the crystal's structure and ground state.", "The crystal lies 28 meV per atom above another structure of this formula, a measured one (COD 1528844) in space group I4_1/amd."]}, "run_times": {"this_property": ["r²SCAN+U single point, 19 runs (28 atoms, spin-polarised): from 6 s (72 k-points) to 46 s (64 k-points) on 16 vCPUs, summing to 5.4 min.", "r²SCAN+U single point, 5 runs (14 atoms, 5×5×5 k-mesh, spin-polarised): 22 to 46 s each on 4 vCPUs (Intel Xeon), summing to 2.5 min.", "UppASD, classical Heisenberg Monte Carlo temperature scan with the model's ground state and spin waves (8 spins and 84 couplings per cell, supercells of some thousands of spins): 35 s on 16 vCPUs (AMD EPYC).", "Together these used 1.8 vCPU-hours."]}}